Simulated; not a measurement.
{"formula": "Ge2SiS4", "space_group": "P2_1/c", "property": "electronic permittivity and Born charges", "method": {"name": "HSE06 perturbation theory, with the ions held, on the structure from r²SCAN+rVV10", "program": "dft", "known_error": "In our tests of HSE06 on 19 crystals without moments, the electronic permittivity was typically 2% from the measured one, and at worst 35% too low."}, "notes": ["The indices and the reflectance, at normal incidence, hold well below the gap and above the vibrations, and the polarisability is by Clausius and Mossotti's relation. A single permittivity is a mean over directions, and the single index and the reflectance follow from the mean electronic permittivity. The principal indices are listed lowest first, and the birefringence is their spread.", "Tensors have x along a and y in the plane of a and b, and a Born tensor is that of the atom at its site's listed position, with a row for each direction of the field. An element's sites are numbered in the structure's order.", "The structure's stability wasn't tested in HSE06.", "The remaining notes are on the crystal's structure and ground state.", "The gap in r²SCAN+rVV10 is typically 20 to 30% too narrow, by our tests."], "values": {"electronic_permittivity": 5.98, "refractive_index": 2.45, "principal_refractive_indices": [2.379, 2.414, 2.541], "birefringence": 0.163, "reflectance_below_the_gap": 0.176, "electronic_polarisability_Å3_per_formula_unit": 24.3, "electronic_permittivity_tensor": [[5.91, 0, -0.22], [0, 5.66, 0], [-0.22, 0, 6.37]], "born_charges_e": [{"site": "Ge1", "mean": 2.49, "tensor": [[2.35, -0.56, -0.07], [-0.47, 2.68, -0.05], [-0.32, -0.17, 2.45]]}, {"site": "Ge2", "mean": 2.49, "tensor": [[2.55, -0.23, 0.12], [-0.05, 2.15, 0.12], [0.23, -0.09, 2.77]]}, {"site": "Si", "mean": 2.51, "tensor": [[2.84, 0.61, -0.87], [0.33, 1.04, 0.02], [-0.78, -0.83, 3.66]]}, {"site": "S1", "mean": -1.69, "tensor": [[-1.37, 0.46, 0.31], [0.37, -1.17, -0.35], [0.1, -0.04, -2.52]]}, {"site": "S2", "mean": -2.19, "tensor": [[-2.29, -0.15, 0.37], [0.03, -1.55, -0.01], [0.28, -0.13, -2.72]]}, {"site": "S3", "mean": -1.8, "tensor": [[-1.92, -0.18, -0.39], [-0.13, -1.71, 0.16], [-0.32, -0.01, -1.77]]}, {"site": "S4", "mean": -1.82, "tensor": [[-2.16, 0.68, 0.52], [0.41, -1.43, 0.46], [0.82, 0.52, -1.86]]}]}, "structure": {"cell": {"a": 8.015, "b": 8.38, "c": 10.923, "beta": 117.37}, "sites": [["Ge", "4e", 0.0347, 0.1679, 0.2803], ["Ge", "4e", 0.4754, 0.747, 0.9026], ["Si", "4e", 0.1997, 0.7179, 0.5298], ["S", "4e", 0.0659, 0.1902, 0.6043], ["S", "4e", 0.1939, 0.6237, 0.7101], ["S", "4e", 0.2487, 0.5411, 0.4064], ["S", "4e", 0.4319, 0.6296, 0.0857]], "relaxed_in": "r²SCAN+rVV10", "starting_structure": "a guess, made by putting other elements into another crystal's structure, and relaxing or resizing it with learned potentials"}, "ground_state": {"method": "r²SCAN+rVV10", "program": "dft", "energy_above_hull_meV_per_atom": 56, "magnetic_order": "none"}, "run_times": {"this_property": ["HSE06 single point (28 atoms, 12 k-points): 42 s on 16 vCPUs (AMD EPYC).", "HSE06 DFPT permittivity and Born charges with their ground state (28 atoms, 12 k-points, further k-points of its own for the field's response): 2.2 min on 32 vCPUs (AMD EPYC).", "Together these used 81 vCPU-minutes."]}}